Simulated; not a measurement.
{"formula": "Ti5Ge3", "space_group": "P6_3/mcm", "property": "dilute substitutional solute", "of": {"solute": "Cu"}, "method": {"name": "r²SCAN supercell, relaxed in a fixed cell and corrected for its strain", "program": "dft", "known_error": "In pure non-magnetic metals, plain r²SCAN missed 22 measured heats of solution by 0.13 eV on average and up to 0.5, 32 changes of volume by 0.6 Å³ and up to 3.8, with transition metals' the worst, and 18 bindings with a vacancy by 0.07 eV and up to 0.2, and all three heats at saturation were 0.3 to 0.7 eV too high; no compound was checked."}, "notes": ["One atom of Cu took the place of one of Ge or Ti in a supercell of 96 atoms that repeats every 10.4 Å, and the atoms were relaxed in the fixed cell. Each of three unlike sites was calculated.", "An element's sites are numbered in the order in which the structure lists them."], "structure": {"cell": {"a": 7.55, "c": 5.194}, "sites": [["Ti", "4d", "1/3", "2/3", 0], ["Ti", "6g", 0.251, 0, 0.25], ["Ge", "6g", 0.6109, 0, 0.25]], "relaxed_in": "r²SCAN", "starting_structure": "a measured one from the Crystallography Open Database"}, "values": {"replaces": "Ge", "heat_of_solution_from_its_element_eV": 0.07, "chemical_potential_of_the_replaced_atom_for_that_heat_from_its_element_eV": -1.94, "heat_of_solution_at_saturation_eV": 0.34, "change_of_volume_Å3_per_solute_atom": -1.9}, "ground_state": {"method": "r²SCAN", "program": "dft", "energy_above_hull_meV_per_atom": 0, "magnetic_order": "none"}, "notes_on_the_results": {"notes": ["Its heat of solution on Ge is 0.07 eV, counted from fcc Cu (space group Fm-3m). That is for the growth of the host that favours the solute most, with a chemical potential, counted from the element at 0 K, of −1.94 eV for Ge, in equilibrium with solid Ti₂Ge from Alexandria. The heat would be 1.00 eV on Ti1 and 1.11 eV on Ti2, in the growth that favours each. So those differences needn't be site preferences. The Cu prefers the site of Ge to that of Ti1 by 1.72 eV where the host is grown poorest in Ge, and the site of Ti1 to that of Ge by 0.37 eV where it is poorest in Ti. At saturation the heat on Ge is 0.34 eV, with chemical potentials, counted from the elements at 0 K, of −0.22 eV for Cu and −1.89 eV for Ge, in equilibrium with solid TiCu from the Materials Project and solid Ti₂Cu from the Materials Project. The higher the heat at saturation, the less dissolves.", "With the Cu on Ge, relaxing moves the nearest atoms: 9 Ti by 0.02 Å inwards on average; 2 Ge by 0.04 Å inwards. The Cu ends 0.03 Å off the site, and as nearest neighbours has 9 Ti at 2.57 to 2.78 Å and 2 Ge at 3.03 Å. By the cell's stress and the host's bulk modulus, each atom of Cu would shrink the crystal by 1.9 Å³, or 12% of a mean atom's volume. The Cu has next to no moment.", "On Ti1 the Cu would change the volume by −3.6 Å³, and has 2 Ti at 2.60 Å and 6 Ge at 2.66 Å. On Ti2 it would change the volume by −2.8 Å³, and has 5 Ge at 2.51 to 2.90 Å.", "No site between the atoms was calculated. Each cell was relaxed again after the Cu had been pushed 0.3 Å off its place, so that no symmetry could hold it. That gained no more than 0.02 eV. A lower form may still have been missed. Zero-point motion and the entropy of vibrations are left out."]}, "run_times": {"this_property": ["Choice of a supercell: 2 s on 16 vCPUs (AMD EPYC).", "r²SCAN single point (16 atoms, 900 k-points): 51 s on 4 vCPUs (Intel Xeon).", "r²SCAN single point, 7 runs: from 14 s (16 atoms, 900 k-points) to 15 min (96 atoms, 150 k-points) on 16 vCPUs (AMD EPYC), summing to 37 min.", "r²SCAN relaxation in a fixed cell, 9 runs (96 atoms, 12 k-points): from 77 s (4 steps) to 4.7 min (spin-polarised, 4 steps) on 16 vCPUs (AMD EPYC), summing to 21 min.", "r²SCAN single point, 2 runs (96 atoms, 150 k-points, spin-polarised): 46 to 50 min each on 16 vCPUs (AMD EPYC).", "r²SCAN relaxation in a fixed cell (96 atoms, 12 k-points, spin-polarised, 5 steps): 6.6 min on 16 vCPUs (AMD EPYC).", "Together these used 43 vCPU-hours.", "Its runs, timed or not, include those on the perfect crystal, but not any shared ones behind its elements' energies and its competing phases."]}}